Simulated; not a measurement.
{"formula": "Zn3Sn", "space_group": "P-1", "property": "Mössbauer parameters", "of": {"nucleus": "119Sn"}, "method": {"name": "r²SCAN", "program": "dft", "known_error": "In our tests its isomer shifts missed 27 measured ones by 0.12 mm/s on average, and its splittings were typically a quarter off, and too large for tin(II)."}, "notes": ["The parameters are for atoms at rest. Velocities are for the γ ray of 23.87 keV. The splitting has the sign of eQVzz, for the excited level's tabulated quadrupole moment Q of −132 mb (Stone, IAEA, INDC(NDS)-0833, 2021).", "The isomer shift is against CaSnO₃ or SnO₂, from the density at the nucleus by a straight line that is fitted to the measured shifts of 27 sites. How well it ranks similar crystals hasn't been tested.", "Spin–orbit coupling is left out, which can move the gradients at and beside Sn. In our tests it moved some heavy elements' by next to nothing, and Bi's in Bi₂Se₃ by over half.", "The remaining notes are on the crystal's structure and ground state.", "r²SCAN puts grey tin, the reference for Sn, about 0.1 eV per atom too far below white tin, the metal (against the real difference in Mehl et al., arXiv:2010.07168). So a metal's formation energy can be about 0.1 eV too high for each Sn atom, as our fit to measured intermetallics also finds, with a wide scatter. That changes its energy above the hull only where elemental Sn is a competing phase."], "caution": "The crystal's structure or ground state is in some doubt; see the notes after the results.", "structure": {"cell": {"a": 4.467, "b": 5.061, "c": 7.079, "alpha": 92.93, "beta": 104.86, "gamma": 91.79}, "sites": [["Zn", "2i", 0.1333, 0.1424, 0.1653], ["Zn", "2i", 0.3728, 0.1426, 0.8582], ["Zn", "2i", 0.3333, 0.6316, 0.7665], ["Sn", "2i", 0.2224, 0.6675, 0.3566]], "relaxed_in": "r²SCAN", "starting_structure": "a calculated one from the Alexandria database"}, "values": {"sites": {"Sn": {"isomer_shift_mm_per_s": 2.34, "quadrupole_splitting_mm_per_s": -0.4, "Vzz_1e21_V_per_m2": 4.86, "asymmetry": 0.14, "Vzz_axis": "towards a neighbouring Zn"}}}, "ground_state": {"method": "r²SCAN", "program": "dft", "energy_above_hull_meV_per_atom": 78, "magnetic_order": "none"}, "notes_on_the_results": {"notes": ["By Löwdin's projections, Sn's valence shell holds 1.80 s and 3.43 p electrons, of which the p orbital along the axis of Vzz holds 1.08 electrons, and the two across it 1.17 each on average. These counts move charge from anions to cations, so they compare only between sites with like neighbours, and to about 0.03 electron. In our tests an imbalance of under 0.2 electron followed the gradient poorly. In a few test crystals an s electron was worth about +3.6 mm/s of shift, and a p electron −0.4.", "The remaining notes are on the crystal's structure and ground state.", "The crystal's relaxation moved far from the starting structure."]}, "run_times": {"this_property": ["r²SCAN single point with electric field gradients, 2 runs (8 atoms): 27 s (1,260 k-points) and 51 s (2,592 k-points) on 16 vCPUs (AMD EPYC).", "r²SCAN single point (8 atoms, 600 k-points): 22 s on 16 vCPUs (AMD EPYC).", "Together these used 27 vCPU-minutes."]}}